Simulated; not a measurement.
{"formula": "Rb2TlAg2Br7", "space_group": "I4/mmm", "property": "electric field gradients and quadrupole couplings", "method": {"name": "r²SCAN+rVV10", "program": "dft", "known_error": "In our tests on 74 crystals, 83 quadrupole couplings of various elements lay typically 10% from the measured ones, and within 25% four times in five, though small ones can be far off."}, "notes": ["The gradients are for atoms at rest. Vzz is the tensor's principal value of largest size. A coupling is the size of eQVzz/h, for the isotope's tabulated quadrupole moment Q (Stone, IAEA, INDC(NDS)-0833, 2021). A site's number counts its element's sites in the structure's order.", "Spin–orbit coupling is left out, which can move the gradients at and beside Tl. In our tests it moved some heavy elements' by next to nothing, and Bi's in Bi₂Se₃ by over half.", "We haven't compared a gradient at Tl with measurement, so the known error doesn't cover it."], "caution": "Some of these results are doubtful; see the notes after them.", "values": {"sites": {"Rb": {"Vzz_1e21_V_per_m2": -1.01, "asymmetry": 0.0, "isotope": "87Rb", "quadrupole_coupling_size_MHz": 3.26, "highest_NQR_line_MHz": 1.63}, "Tl": {"Vzz_1e21_V_per_m2": -0.73, "asymmetry": 0.0}, "Ag": {"Vzz_1e21_V_per_m2": null}, "Br1": {"Vzz_1e21_V_per_m2": 54.3, "asymmetry": 0.0, "Vzz_axis": "along c (towards a neighbouring Ag)", "isotope": "79Br", "quadrupole_coupling_size_MHz": 405, "highest_NQR_line_MHz": 203}, "Br2": {"Vzz_1e21_V_per_m2": 21.5, "asymmetry": 0.0, "Vzz_axis": "along c (towards a neighbouring Ag)", "isotope": "79Br", "quadrupole_coupling_size_MHz": 160, "highest_NQR_line_MHz": 80.1}, "Br3": {"Vzz_1e21_V_per_m2": 40.1, "asymmetry": 0.05, "Vzz_axis": "at right angles to c (towards a neighbouring Ag)", "isotope": "79Br", "quadrupole_coupling_size_MHz": 300, "highest_NQR_line_MHz": 150}}}, "structure": {"cell": {"a": 5.308, "c": 27.083}, "sites": [["Rb", "4e", 0, 0, 0.1783], ["Tl", "2a", 0, 0, 0], ["Ag", "4e", 0, 0, 0.4022], ["Br", "2b", 0, 0, 0.5], ["Br", "4e", 0, 0, 0.3033], ["Br", "8g", 0, 0.5, 0.0911]], "relaxed_in": "r²SCAN+rVV10", "starting_structure": "a calculated one from the Alexandria database"}, "ground_state": {"method": "r²SCAN+rVV10", "program": "dft", "energy_above_hull_meV_per_atom": 34, "magnetic_order": "none"}, "notes_on_the_results": {"notes": ["In 10²¹ V/m², Vzz comes out as −0.74 (asymmetry 0.00) at Ag. That isn't given as a value, since it changes much with the k-points.", "By Löwdin's projections, Br1's p orbital along the axis of Vzz holds 1.53 electrons, and the two across it 1.91 each on average; Br2's p orbital along the axis of Vzz holds 1.76 electrons, and the two across it 1.95 each on average; Br3's p orbital along the axis of Vzz holds 1.63 electrons, and the two across it 1.92 each on average. These counts move charge from anions to cations, so they compare only between sites with like neighbours, and to about 0.03 electron. In our tests such counts followed large changes of a gradient, but not always those of about 10%.", "At Rb and Tl, a coarser mesh of k-points may change the gradient by up to a quarter, or by 0.04 × 10²¹ V/m² where it is small.", "The remaining notes are on the crystal's structure and ground state.", "In our runs, under 1% of the halogen-rich crystals that began from a measured structure were metals without moments. So the real crystal may distort, split its valences or take moments, and have a gap, though HSE06 seldom opened one in such a metal's own structure."]}, "run_times": {"this_property": ["r²SCAN+rVV10 single point with electric field gradients, 2 runs (12 atoms): 10 s (256 k-points) and 12 s (576 k-points) on 16 vCPUs (Intel Xeon).", "r²SCAN+rVV10 single point (12 atoms, 256 k-points): 19 s on 16 vCPUs (Intel Xeon).", "Together these used 11 vCPU-minutes."]}}